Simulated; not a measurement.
{"formula": "Na3Y3(BO3)4", "space_group": "P6_3mc", "property": "phonon spectrum", "method": {"name": "harmonic phonons by finite displacements in r²SCAN", "program": "The DFT code for the forces and phonopy 4.13 for the interpolation, with our own scripts for the force constants and sums", "known_error": "In our tests of r²SCAN on insulators without moments, the highest optical frequency at Γ, without any longitudinal shift, was typically 1.3% from the measured one (91 crystals) and the entropy at 298 K 1.2% (62), with nine in ten within about 6 and 4%, but one soft polar mode was 30% too low."}, "notes": ["The force constants are from frozen waves at 4 distinct wavevectors, on a superlattice that is at least 13 Å across.", "The LO–TO splitting is from Born charges and ε∞ found by perturbation theory with r²SCAN.", "The optical frequencies at Γ are without the shift of the longitudinal modes.", "The sums over the modes are given whether or not the crystal survives to each temperature, and leave out anharmonicity and thermal expansion.", "An instability between the calculated wavevectors could be missed, as could a weak one to a uniform strain.", "The Debye temperature is that of a Debye spectrum with the same mean frequency, and can lie far from the usual one, which rests on the sound waves.", "The dispersion's lines are in the reciprocal axes of the conventional cell, and run from Γ up to the wave that doubles the primitive cell. A point with * is interpolated, which is least sure for the lowest branches, and can make a real mode imaginary. At ζ = 0 the longitudinal modes have their shift for that direction. Only the lowest and the highest modes are listed, and … stands for the rest.", "The remaining notes are on the crystal's structure and ground state.", "The gap in r²SCAN is typically 20 to 30% too narrow, by our tests."], "values": {"has_imaginary_modes": false, "highest_frequency_cm-1": 1409, "optical_frequencies_at_gamma_cm-1": [69, 76, 83, 83, 100, 100, 109, 109, 111, 111, 122, 125, 126, 126, 131, 131, 139, 139, 153, 157, 157, 159, 166, 170, 170, 171, 171, 171, 184, 184, 194, 196, 198, 198, 200, 200, 203, 204, 206, 206, 213, 213, 217, 221, 221, 224, 224, 228, 231, 231, 236, 238, 238, 239, 263, 263, 269, 271, 276, 276, 284, 287, 289, 300, 300, 311, 314, 314, 315, 315, 331, 333, 333, 361, 361, 362, 379, 379, 389, 419, 419, 563, 563, 563, 563, 575, 580, 613, 613, 614, 614, 676, 677, 685, 685, 708, 708, 732, 732, 734, 735, 735, 737, 755, 757, 951, 954, 954, 957, 961, 961, 962, 964, 1216, 1216, 1228, 1228, 1234, 1234, 1240, 1240, 1241, 1290, 1304, 1317, 1326, 1326, 1400, 1400], "highest_longitudinal_frequency_at_gamma_cm-1": 1409, "frequencies_at_zone_boundary_cm-1": {"M": [38, 55, 62, 68, 85, 85, 87, 97, 99, 102, 110, 112, 119, 120, 126, 127, 127, 132, 136, 147, 151, 156, 156, 161, 168, 168, 169, 176, 183, 184, 184, 186, 190, 190, 191, 195, 195, 198, 203, 204, 204, 206, 207, 207, 216, 219, 222, 223, 223, 225, 226, 227, 227, 234, 236, 237, 239, 260, 268, 269, 269, 272, 275, 275, 278, 290, 294, 300, 302, 305, 305, 314, 316, 328, 339, 357, 357, 360, 371, 371, 384, 429, 433, 449, 560, 561, 567, 568, 576, 577, 611, 613, 614, 615, 676, 676, 685, 696, 705, 708, 732, 733, 734, 735, 735, 743, 755, 755, 953, 956, 957, 957, 958, 961, 961, 962, 1216, 1226, 1226, 1233, 1235, 1239, 1240, 1243, 1264, 1275, 1313, 1313, 1323, 1397, 1405, 1407], "A": [66, 66, 66, 66, 90, 90, 90, 90, 95, 95, 110, 110, 130, 130, 130, 130, 150, 150, 150, 150, 154, 154, 154, 154, 159, 159, 161, 161, 170, 170, 170, 170, 176, 176, 194, 194, 198, 198, 198, 198, 209, 209, 216, 216, 216, 216, 227, 227, 229, 229, 231, 231, 231, 231, 263, 263, 266, 266, 266, 266, 276, 276, 276, 276, 283, 283, 301, 301, 314, 314, 314, 314, 339, 339, 339, 339, 345, 345, 375, 375, 401, 401, 401, 401, 568, 568, 568, 568, 574, 574, 606, 606, 606, 606, 676, 676, 698, 698, 698, 698, 733, 733, 733, 733, 740, 740, 760, 760, 950, 950, 958, 958, 958, 958, 968, 968, 1212, 1212, 1212, 1212, 1245, 1245, 1245, 1245, 1301, 1301, 1310, 1310, 1357, 1357, 1357, 1357], "L": [66, 66, 73, 73, 89, 89, 93, 93, 108, 108, 121, 121, 128, 128, 130, 130, 147, 147, 150, 150, 154, 154, 154, 154, 164, 164, 166, 166, 172, 172, 181, 181, 185, 185, 194, 194, 197, 197, 201, 201, 205, 205, 214, 214, 220, 220, 221, 221, 224, 224, 234, 234, 236, 236, 246, 246, 266, 266, 266, 266, 273, 273, 277, 277, 284, 284, 298, 298, 308, 308, 311, 311, 318, 318, 341, 341, 350, 350, 374, 374, 402, 402, 414, 414, 569, 569, 570, 570, 571, 571, 606, 606, 607, 607, 676, 676, 698, 698, 702, 702, 733, 733, 735, 735, 738, 738, 760, 760, 950, 950, 958, 958, 959, 959, 966, 966, 1211, 1211, 1214, 1214, 1247, 1247, 1257, 1257, 1277, 1277, 1315, 1315, 1353, 1353, 1373, 1373]}, "dispersion_cm-1": {"(ζ, 0, 0)": {"ζ = 0": [0, 0, 0, 69, 76, 83, 83, 100, 100, 109, 109, 111, 112, 122, 125, 126, 127, 131, 131, 139, 141, "…", 1304, 1317, 1326, 1400, 1400, 1409], "ζ = 1/4*": [29, 34, 62, 65, 77, 82, 88, 94, 98, 107, 110, 113, 116, 121, 124, "…", 1317, 1325, 1399, 1402, 1408], "ζ = 1/2": [38, 55, 62, 68, 85, 85, 87, 97, 99, 102, 110, 112, 119, 120, 126, "…", 1313, 1323, 1397, 1405, 1407]}, "(ζ, ζ, 0)": {"ζ = 0": [0, 0, 0, 69, 76, 83, 83, 100, 100, 109, 109, 111, 112, 122, 125, 126, 127, 131, 131, 139, 141, "…", 1304, 1317, 1326, 1400, 1400, 1409], "ζ = 1/3*": [58, 58, 70, 70, 74, 82, 91, 91, 102, 107, 114, 114, 116, 117, 117, 127, 133, 137, 137, 146, 152, 152, "…", 1268, 1268, 1316, 1316, 1318, 1401, 1403, 1403], "ζ = 1/2": [38, 55, 62, 68, 85, 85, 87, 97, 99, 102, 110, 112, 119, 120, 126, "…", 1313, 1323, 1397, 1405, 1407]}, "(0, 0, ζ)": {"ζ = 0": [0, 0, 0, 69, 76, 83, 83, 100, 100, 109, 109, 111, 111, 125, 126, 126, 130, 131, 131, 139, 139, 153, 157, 157, 159, "…", 1304, 1311, 1317, 1326, 1326, 1400, 1400], "ζ = 1/4*": [37, 37, 69, 82, 82, 82, 85, 93, 93, 100, 100, 114, 114, 122, 128, 128, 136, 143, 143, 143, 143, 153, 156, 156, "…", 1306, 1308, 1315, 1335, 1335, 1385, 1385], "ζ = 1/2": [66, 66, 66, 66, 90, 90, 90, 90, 95, 95, 110, 110, 130, 130, 130, 130, 150, 150, 150, 150, 154, 154, 154, 154, 159, 159, 161, 161, 170, 170, 170, 170, 176, 176, 194, 194, 198, 198, 198, 198, 209, 209, 216, 216, 216, 216, "…", 1212, 1212, 1212, 1212, 1245, 1245, 1245, 1245, 1301, 1301, 1310, 1310, 1357, 1357, 1357, 1357]}}, "density_of_states": {"bin_width_cm-1": 100, "percent_of_modes": [7, 22, 22, 10, 2, 5, 6, 8, 0, 6, 0, 0, 8, 4, 0]}, "mean_frequency_cm-1": 472, "mean_frequency_by_element_cm-1": {"Na": 181, "Y": 196, "B": 902, "O": 471}, "debye_temperature_of_the_mean_frequency_K": 906, "widest_gap_cm-1": 242, "branch_groups": [{"branches": 84, "range_cm-1": [0, 456], "kinetic_energy_percent": {"O": 52, "Na": 21, "Y": 21}}, {"branches": 6, "range_cm-1": [559, 580], "kinetic_energy_percent": {"O": 89, "B": 10}}, {"branches": 4, "range_cm-1": [606, 615], "kinetic_energy_percent": {"O": 89, "B": 10}}, {"branches": 2, "range_cm-1": [676, 677], "kinetic_energy_percent": {"O": 93}}, {"branches": 4, "range_cm-1": [685, 715], "kinetic_energy_percent": {"O": 93}}, {"branches": 8, "range_cm-1": [732, 760], "kinetic_energy_percent": {"B": 76, "O": 24}}, {"branches": 8, "range_cm-1": [950, 968], "kinetic_energy_percent": {"O": 99}}, {"branches": 16, "range_cm-1": [1210, 1409], "kinetic_energy_percent": {"B": 73, "O": 26}}], "zero_point_energy_meV_per_atom": 87.9, "vibrational_free_energy_meV_per_atom": {"50 K": 88, "100 K": 86, "200 K": 77, "298 K": 61, "600 K": -19, "1000 K": -178}, "vibrational_entropy_J_per_K_mol_atoms": {"50 K": 1.2, "100 K": 4.8, "200 K": 12.3, "298 K": 18.5, "600 K": 32.1, "1000 K": 43.6}, "isochoric_heat_capacity_J_per_K_mol_atoms": {"50 K": 2.8, "100 K": 8.0, "200 K": 13.8, "298 K": 17.0, "600 K": 21.6, "1000 K": 23.5}, "isochoric_specific_heat_at_298_K_J_per_g_K": 0.654, "mean_on_site_force_constant_N_per_m": {"Na": 50, "Y": 258, "B": 626, "O": 313}, "rms_displacement_along_one_axis_at_298_K_Å": {"Na": 0.125, "Y": 0.074, "B": 0.082, "O": 0.104}, "rms_displacement_along_one_axis_at_0_K_Å": {"Na": 0.068, "Y": 0.036, "B": 0.053, "O": 0.062}, "rms_displacement_by_axis_at_298_K_Å": {"Na": {"c": 0.159, "perpendicular to c": 0.104}, "Y": {"c": 0.072, "perpendicular to c": 0.074}, "B": {"c": 0.086, "perpendicular to c": 0.08}, "O": {"c": 0.107, "perpendicular to c": 0.103}}}, "structure": {"cell": {"a": 10.187, "c": 6.68}, "sites": [["Na", "6c", 0.1774, 0.8226, 0], ["Y", "6c", 0.4768, 0.5232, 0.3114], ["B", "2b", "1/3", "2/3", 0.9837], ["B", "6c", 0.2018, 0.7982, 0.5319], ["O", "6c", 0.2295, 0.7705, 0.3381], ["O", "6c", 0.4117, 0.5883, 0.986], ["O", "12d", 0.0696, 0.3796, 0.6184]], "relaxed_in": "r²SCAN", "starting_structure": "a measured one from the Crystallography Open Database"}, "ground_state": {"method": "r²SCAN", "program": "dft", "energy_above_hull_meV_per_atom": 12, "magnetic_order": "none"}, "notes_on_the_results": {"notes": ["The zone's boundary is listed only where a wave doubles the cell. The softest mode there has 48% of its kinetic energy on Y, 33% on O and 12% on Na, and moves the atoms mostly perpendicular to c. Na moves furthest."]}, "run_times": {"this_property": ["r²SCAN single point (44 atoms, 48 k-points): 68 s on 4 vCPUs (AMD EPYC).", "r²SCAN single point, 114 runs: from 22 s (44 atoms, 48 k-points) to 86 s (88 atoms, 24 k-points) on 16 vCPUs, summing to 82 min.", "r²SCAN DFPT permittivity and Born charges with their ground state (44 atoms, 36 k-points, further k-points of its own for the field's response): 27 s on 16 vCPUs (AMD EPYC).", "phonopy, phonon spectrum and thermal properties from given force constants (44 atoms): 10 s on 4 vCPUs (AMD EPYC).", "phonopy, phonon density of states from given force constants (44 atoms): 4 s on 4 vCPUs (AMD EPYC).", "phonopy, phonon dispersion from given force constants (44 atoms): 2 s on 4 vCPUs (AMD EPYC).", "Together these used 22 vCPU-hours."]}}